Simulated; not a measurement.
{"formula": "Rb2MgSnTe4", "space_group": "I-42m", "property": "effective masses", "method": {"name": "r²SCAN+rVV10 without spin–orbit coupling or phonons, as the bare bands' conductivity masses, averaged over each edge's carriers at 300 K", "program": "The DFT code and BoltzTraP2 26.3.1", "known_error": "In our tests against HSE06 with spin–orbit coupling, r²SCAN's mean masses were 8% off for the electrons of 12 semiconductors and 13% off for the holes of nine, which were mostly too light."}, "notes": ["A carrier's mass is the harmonic mean over directions.", "The distance to the next band is the least at one k-point, among the states within 0.1 eV of the edge.", "Spin–orbit coupling on its heavy atoms can change the masses markedly.", "Coordinates of k are in the reciprocal axes of the conventional cell.", "The remaining notes are on the crystal's structure and ground state.", "The gap in r²SCAN+rVV10 is typically 20 to 30% too narrow, by our tests.", "With spin–orbit coupling a gap in r²SCAN+rVV10 is usually too narrow, so it needn't be nearer the real one than the gap without."], "caution": "Some of these results are doubtful; see the notes after them.", "structure": {"cell": {"a": 8.836, "c": 7.323}, "sites": [["Rb", "4c", 0, 0.5, 0], ["Mg", "2a", 0, 0, 0], ["Sn", "2b", 0, 0, 0.5], ["Te", "8i", 0.1704, 0.1704, 0.2571]], "relaxed_in": "r²SCAN+rVV10", "starting_structure": "a calculated one, made by putting other elements into a structure from the Materials Project or the Crystallography Open Database and relaxing it with the learned potential PET-OMat"}, "values": {"electron_mass_mₑ": 0.44, "electron_masses_by_direction_mₑ": {"in the ab plane": 0.41, "along c": 0.52}, "electron_density_of_states_mass_mₑ": 0.42, "effective_density_of_conduction_states_at_300_K_per_cm3": 6.9e+18, "conduction_bottom_at": "zone-boundary point k = (1, 0, 0)", "distance_to_the_next_conduction_band_eV": 2.12, "hole_mass_mₑ": 0.88, "hole_masses_by_direction_mₑ": {"in the ab plane": 0.77, "along c": 1.2}, "hole_density_of_states_mass_mₑ": 2.7, "effective_density_of_valence_states_at_300_K_per_cm3": 1.1e+20, "valence_top_at": "near k = (0.2, 0.2, 0)", "distance_to_the_next_valence_band_eV": 0.0}, "ground_state": {"method": "r²SCAN+rVV10", "program": "dft", "energy_above_hull_meV_per_atom": 0, "magnetic_order": "none"}, "notes_on_the_results": {"notes": ["With spin–orbit coupling the valence top is at Γ, so the holes' masses may differ from these."]}, "run_times": {"this_property": ["r²SCAN+rVV10 single point with band energies, 2 runs (8 atoms, 32 k-points): 7 s (bands at 1 k-point) and 19 s (bands at 27 k-points) on 4 vCPUs (Intel Xeon).", "r²SCAN+rVV10 single point with band energies, 5 runs (8 atoms, 32 k-points): from 11 s (bands at 252 k-points) to 27 s (bands at 320 k-points) on 16 vCPUs (AMD EPYC), summing to 93 s.", "BoltzTraP2, band interpolation and Boltzmann transport (8 atoms, 5 bands, 632 irreducible k-points): 13 s on 4 vCPUs (Intel Xeon).", "Together these used 27 vCPU-minutes."]}}